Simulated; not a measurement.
{"formula": "Mg8RuAg2", "space_group": "Immm", "property": "Bader charges", "method": {"name": "r²SCAN, with Bader's analysis of the density", "program": "our DFT code", "known_error": "In our tests on over 100 crystals, our DFT code's and VASP's mean charges of an element differed by 0.01 e in the median, and by about 0.3 e at most, in perchlorates, where our DFT code's match a calculation with all the electrons."}, "notes": ["Sites are numbered by element in the order of the structure's list, and are given only where an element's atoms differ by 0.05 e or more.", "A Bader charge is not an oxidation state: in a salt it's usually smaller, and in an alloy it also counts how the atoms share the space.", "Our own script averages the atoms' charges, and gives any maximum of the density on a bond between two like atoms of a non-metal or metalloid to those atoms.", "Electrons between the atoms, as in an electride, count as an atom's unless the density has a maximum there."], "values": {"mean_charges_e": {"Mg": 1.41, "Ru": -5.29, "Ag": -3.01}, "charges_of_unlike_sites_e": {"Mg1": 1.36, "Mg2": 1.45, "Mg3": 1.42}, "mean_basin_volumes_Å3": {"Mg": 7.7, "Ru": 59.2, "Ag": 45.0}}, "structure": {"cell": {"a": 4.544, "b": 7.567, "c": 12.255}, "sites": [["Mg", "4g", 0, 0.3041, 0], ["Mg", "4i", 0, 0, 0.136], ["Mg", "8l", 0, 0.2216, 0.3512], ["Ru", "2b", 0, 0.5, 0.5], ["Ag", "4j", 0.5, 0, 0.298]], "relaxed_in": "r²SCAN", "starting_structure": "a calculated one from the Alexandria database"}, "ground_state": {"method": "r²SCAN", "program": "our DFT code", "energy_above_hull_meV_per_atom": 50, "magnetic_order": "none"}, "run_times": {"this_property": ["Our DFT code, r²SCAN single point with Bader charges (11 atoms, 480 k-points): 13 s on 16 vCPUs (AMD EPYC)."]}}